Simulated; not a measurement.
{"formula": "TiNbO4", "space_group": "Cm", "property": "Bader charges", "method": {"name": "r²SCAN+U (U = 1.4 eV on Ti), with Bader's analysis of the density", "program": "our DFT code", "known_error": "In our tests on over 100 crystals, our DFT code's and VASP's mean charges of an element differed by 0.01 e in the median, and by about 0.3 e at most, in perchlorates, where our DFT code's match a calculation with all the electrons."}, "notes": ["Sites are numbered by element in the order of the structure's list, and are given only where an element's atoms differ by 0.05 e or more.", "A Bader charge is not an oxidation state: in a salt it's usually smaller, and in an alloy it also counts how the atoms share the space.", "Our own script averages the atoms' charges, and gives any maximum of the density on a bond between two like atoms of a non-metal or metalloid to those atoms.", "The remaining notes are on the crystal's structure and ground state.", "r²SCAN+U can choose the wrong magnetic order, or give one to a crystal that really has none.", "A U can give moments to a compound with one d electron that really has none, as it does the metal SrVO₃, and VO₂, whose ions really pair."], "caution": "The crystal's structure or ground state is in some doubt; see the notes after the results.", "structure": {"cell": {"a": 9.013, "b": 6.693, "c": 7.34, "beta": 114.04}, "sites": [["Ti", "2a", 0, 0, 0], ["Ti", "2a", 0.0253, 0, 0.5323], ["Ti", "2a", 0.3361, 0, 0.8514], ["Nb", "2a", 0.3507, 0, 0.3555], ["Nb", "2a", 0.6659, 0, 0.6626], ["Nb", "2a", 0.68, 0, 0.1699], ["O", "2a", 0.1009, 0, 0.8149], ["O", "2a", 0.2364, 0, 0.544], ["O", "2a", 0.4452, 0, 0.1577], ["O", "2a", 0.5768, 0, 0.8822], ["O", "2a", 0.7672, 0, 0.4767], ["O", "2a", 0.9038, 0, 0.2194], ["O", "4b", -0.0061, 0.2832, 0.5157], ["O", "4b", 0.1651, 0.1996, 0.1744], ["O", "4b", 0.3421, 0.3012, 0.8527]], "relaxed_in": "r²SCAN+U (U = 1.4 eV on Ti)", "starting_structure": "a calculated one from the Alexandria database"}, "values": {"mean_charges_e": {"Ti": 2.29, "Nb": 2.66, "O": -1.24}, "charges_of_unlike_sites_e": {"Ti1": 2.4, "Ti2": 2.33, "Ti3": 2.14, "Nb1": 2.59, "Nb2": 2.5, "Nb3": 2.88}, "mean_basin_volumes_Å3": {"Ti": 7.3, "Nb": 9.7, "O": 12.6}}, "ground_state": {"method": "r²SCAN+U", "program": "our DFT code", "energy_above_hull_meV_per_atom": 24, "magnetic_order": "antiferromagnetic"}, "notes_on_the_results": {"notes": ["The remaining notes are on the crystal's structure and ground state.", "The crystal lies 24 meV per atom above another structure of this formula, one from Alexandria in space group C2/m."]}, "run_times": {"this_property": ["Our DFT code, r²SCAN+U single point with Bader charges (36 atoms, 96 k-points, spin-polarised): 3.3 min on 16 vCPUs (AMD EPYC)."]}}